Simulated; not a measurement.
{"formula": "NaNiPuSe3", "space_group": "Cmcm", "property": "magnetic ground state among collinear orders", "method": {"name": "r²SCAN", "program": "dft", "known_error": "On compounds of Ce, Yb and the actinides in our tests, it told rightly whether a magnet has a net moment or is an antiferromagnet in 29 of 41, and gave moments to 30 of 43 that have no magnetic order."}, "notes": ["The moments are spins alone, and a site's is that within a sphere whose radius is about 0.4 of its atom's shortest bond.", "A label such as Se1 counts that element's sites, in the structure's order.", "The values with spin–orbit coupling rest on a further run, with no atom moved and the spins started along c. All the others leave it out. A small change in an actinide's spin doesn't show that the coupling matters little.", "A partly filled 5f shell has several states in r²SCAN, and a calculation can end in one that is up to 0.1 eV per atom above the lowest, with another gap and another ranking of the magnetic orders.", "The moments on plutonium are the spins alone, without the orbital moment, which opposes the spin and is usually as large or larger. The real moments on plutonium, and their order, may be quite different, or they may vanish. With five 5f electrons plutonium's real moment is about 1 μB at most, and with six it is zero, so a larger spin here doesn't mean a larger real moment.", "Plain r²SCAN's moments in the antiferromagnetic metals that we tested were about right where the measured ones are large, but 1 to 2 μB too high where those are about 2 μB or less. Plain r²SCAN also gives moments, small or large, to many metals that have no magnetic order.", "r²SCAN puts the filled 5f levels of plutonium too high and the empty ones too low, which can close a gap.", "Without a U, r²SCAN can turn an insulating sulfide or selenide with moments into a metal, as r²SCAN did GaV₄S₈ in our tests, though most such metals had no gap in HSE06 either."], "caution": "Some of these results are doubtful; see the notes after them.", "values": {"magnetic_order": "antiferromagnetic", "kind_of_order_is_decided_in_this_method": false, "net_moment_μB_per_formula_unit": 0.0, "site_moments_μB": {"Ni": [1.1, -1.1], "Pu": [4.48, -4.48], "Se1": [0.14, -0.14], "Se2": [0.12, -0.12]}, "with_spin_orbit": {"sizes_of_spin_moments_μB": {"Ni": 1.07, "Pu": 4.26}}, "without_it_on_the_same_k_points": {"sizes_of_spin_moments_μB": {"Ni": 1.1, "Pu": 4.49}}, "list_of_orders": [{"order": "the ground state's order (spins opposed in all of the Ni–Pu pairs at 3.37 Å, none of the Pu–Pu pairs at 5.38 Å, none of the Ni–Pu pairs at 6.86 Å and all of the Ni–Ni pairs at 7.00 Å)", "energy_meV_per_magnetic_atom": -37}, {"order": "Ni opposed to Pu (spins opposed in all of the Ni–Pu pairs at 3.37 Å, none of the Pu–Pu pairs at 5.38 Å, all of the Ni–Pu pairs at 6.86 Å and none of the Ni–Ni pairs at 7.00 Å)", "energy_meV_per_magnetic_atom": 0}, {"order": "spins opposed in half of the Ni–Pu pairs at 3.37 Å, all of the Pu–Pu pairs at 5.38 Å, half of the Ni–Pu pairs at 6.86 Å and none of the Ni–Ni pairs at 7.00 Å", "energy_meV_per_magnetic_atom": 15.8}]}, "structure": {"cell": {"a": 4.116, "b": 13.167, "c": 10.775}, "sites": [["Na", "4c", 0, 0.2432, 0.25], ["Ni", "4c", 0, 0.5195, 0.25], ["Pu", "4a", 0, 0, 0], ["Se", "4c", 0, 0.9228, 0.25], ["Se", "8f", 0, 0.3658, 0.5783]], "relaxed_in": "r²SCAN", "starting_structure": "a calculated one from the Alexandria database"}, "ground_state": {"method": "r²SCAN", "program": "dft", "energy_above_hull_meV_per_atom": 72}, "notes_on_the_results": {"notes": ["By their coarse meshes of k-points, the list's energies can be several meV off.", "The magnetic order is undecided, since the lowest states are too close to rank with confidence. One of them has a net moment of 3.0 μB per formula unit, and the values are for another. Spins are opposed in all of the Ni–Pu pairs at 3.40 Å and in none of the Ni–Ni pairs at 4.12 Å. The spins form alternating (012) layers, 2.5 Å apart.", "This is the lowest state found from 13 collinear starts. The list's distances and energies, per Ni or Pu atom, are from rougher runs with fewer k-points, on the structure to which parallel spins first relaxed. With the two compared states relaxed and with the full k-points, this state lies 3.1 meV per Ni or Pu atom below the state that parallel spins led to. Some spins of a parallel start turned over by themselves, so there is no relaxed parallel state to compare with. The list leaves out further states, from +15.8 up."]}}